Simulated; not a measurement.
{"formula": "Ca2HfVO6", "space_group": "P2_1/c", "property": "electric field gradients and quadrupole couplings", "method": {"name": "r²SCAN+U (U = 1 eV on V)", "program": "dft", "known_error": "In our tests on 74 crystals, none a known magnet or with a U, 83 quadrupole couplings lay typically 10% from the measured ones, but small ones can be far off, and in four salts with nearly degenerate d orbitals Fe's Mössbauer splittings were mostly 1.6 to 3 times too large."}, "notes": ["The gradients are for atoms at rest. Vzz is the tensor's principal value of largest size. A coupling is the size of eQVzz/h, for the isotope's tabulated quadrupole moment Q (Stone, IAEA, INDC(NDS)-0833, 2021). A site's number counts its element's sites in the structure's order.", "Spin–orbit coupling is left out, which can move the gradients at and beside Hf. In our tests it moved some heavy elements' by next to nothing, and Bi's in Bi₂Se₃ by over half.", "The gradients are those of the magnetic state, whose order, uneven filling of the orbitals or slight distortion can give a site a gradient or an asymmetry that the structure's symmetry forbids. Where it makes a site's atoms differ, the largest is given. An NQR line leaves out the hyperfine field of that order, which would split it.", "The remaining notes are on the crystal's structure and ground state.", "r²SCAN+U can choose the wrong magnetic order, or give one to a crystal that really has none.", "A U can give moments to a compound with one d electron that really has none, as it does the metal SrVO₃, and VO₂, whose ions really pair."], "caution": "Some of these results are doubtful; see the notes after them.", "values": {"sites": {"Ca": {"Vzz_1e21_V_per_m2": -2.38, "asymmetry": 0.19, "isotope": "43Ca", "quadrupole_coupling_size_MHz": 2.35, "highest_NQR_line_MHz": 0.501}, "Hf": {"Vzz_1e21_V_per_m2": 14.3, "asymmetry": 0.23, "isotope": "177Hf", "quadrupole_coupling_size_MHz": 1165, "highest_NQR_line_MHz": 248}, "V": {"Vzz_1e21_V_per_m2": 7.87, "asymmetry": 0.1, "Vzz_axis": "towards a neighbouring O", "isotope": "51V", "quadrupole_coupling_size_MHz": 9.9, "highest_NQR_line_MHz": 2.12}, "O1": {"Vzz_1e21_V_per_m2": 2.63, "asymmetry": 0.43, "isotope": "17O", "quadrupole_coupling_size_MHz": 1.63, "highest_NQR_line_MHz": 0.473}, "O2": {"Vzz_1e21_V_per_m2": -2.22, "asymmetry": 0.98, "isotope": "17O", "quadrupole_coupling_size_MHz": 1.38, "highest_NQR_line_MHz": 0.365}, "O3": {"Vzz_1e21_V_per_m2": 1.98, "asymmetry": 0.89, "isotope": "17O", "quadrupole_coupling_size_MHz": 1.23, "highest_NQR_line_MHz": 0.33}}}, "structure": {"cell": {"a": 5.431, "b": 5.534, "c": 9.508, "beta": 124.76}, "sites": [["Ca", "4e", 0.259, 0.0457, 0.7494], ["Hf", "2a", 0, 0, 0], ["V", "2d", 0.5, 0, 0.5], ["O", "4e", 0.1696, 0.0268, 0.2559], ["O", "4e", 0.2568, 0.6996, 0.0469], ["O", "4e", 0.354, 0.2185, 0.0441]], "relaxed_in": "r²SCAN+U (U = 1 eV on V)", "starting_structure": "a calculated one from the Alexandria database"}, "ground_state": {"method": "r²SCAN+U", "program": "dft", "energy_above_hull_meV_per_atom": 26, "magnetic_order": "ferromagnetic"}, "notes_on_the_results": {"notes": ["Among the atoms of V, Vzz lies along 2 different directions.", "By Löwdin's projections, V's d orbitals hold 3.12 electrons, and dxy + dx²−y² − (dxz + dyz)/2 − dz² is +0.63, with z along the axis of Vzz. These counts move charge from anions to cations, so they compare only between sites with like neighbours, and to about 0.03 electron. A positive imbalance makes Vzz more positive, but uneven p orbitals, which aren't counted, often outweigh it.", "Where the asymmetry is near 1, Vzz's sign and axis say little.", "The remaining notes are on the crystal's structure and ground state.", "The electrons with a U may settle in several states, and this is the lowest that a search found in this cell."]}, "run_times": {"this_property": ["r²SCAN+U single point with electric field gradients (20 atoms, 192 k-points, spin-polarised): 46 s on 16 vCPUs (AMD EPYC).", "r²SCAN+U single point (20 atoms, 192 k-points, spin-polarised): 63 s on 16 vCPUs (AMD EPYC).", "Together these used 29 vCPU-minutes."]}}